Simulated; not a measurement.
{"formula": "La3Zn", "space_group": "P4/mmm", "property": "electric field gradients and quadrupole couplings", "method": {"name": "r²SCAN", "program": "dft", "known_error": "In our tests on 74 crystals, none a known magnet or with a U, 83 quadrupole couplings lay typically 10% from the measured ones, but small ones can be far off, and in four salts with nearly degenerate d orbitals Fe's Mössbauer splittings were mostly 1.6 to 3 times too large."}, "notes": ["The gradients are for atoms at rest. Vzz is the tensor's principal value of largest size. A coupling is the size of eQVzz/h, for the isotope's tabulated quadrupole moment Q (Stone, IAEA, INDC(NDS)-0833, 2021). A site's number counts its element's sites in the structure's order.", "The gradients are those of the magnetic state, whose order, uneven filling of the orbitals or slight distortion can give a site a gradient or an asymmetry that the structure's symmetry forbids. Where it makes a site's atoms differ, the largest is given. An NQR line leaves out the hyperfine field of that order, which would split it."], "caution": "Some of these results are doubtful; see the notes after them.", "structure": {"cell": {"a": 3.834, "c": 8.823}, "sites": [["La", "1a", 0, 0, 0], ["La", "2h", 0.5, 0.5, 0.2994], ["Zn", "1b", 0, 0, 0.5]], "relaxed_in": "r²SCAN", "starting_structure": "a calculated one from the Alexandria database"}, "values": {"sites": {"La1": {"Vzz_1e21_V_per_m2": 2.3, "asymmetry": 0.0, "Vzz_axis": "along c", "isotope": "139La", "quadrupole_coupling_size_MHz": 11.5, "highest_NQR_line_MHz": 2.46}, "La2": {"Vzz_1e21_V_per_m2": 5.89, "asymmetry": 0.0, "Vzz_axis": "along c (towards a neighbouring La)", "isotope": "139La", "quadrupole_coupling_size_MHz": 29.3, "highest_NQR_line_MHz": 6.29}, "Zn": {"Vzz_1e21_V_per_m2": -1.33, "asymmetry": 0.0, "isotope": "67Zn", "quadrupole_coupling_size_MHz": 3.93, "highest_NQR_line_MHz": 1.18}}}, "ground_state": {"method": "r²SCAN", "program": "dft", "energy_above_hull_meV_per_atom": 0, "magnetic_order": "antiferromagnetic"}, "notes_on_the_results": {"notes": ["At Zn, a coarser mesh of k-points may change the gradient by up to a quarter, or by 0.04 × 10²¹ V/m² where it is small.", "The remaining notes are on the crystal's structure and ground state.", "DFT often gives a metal weak moments that the real one lacks, so this one's may not be real."]}, "run_times": {"this_property": ["r²SCAN single point with electric field gradients, 2 runs (8 atoms, spin-polarised): 54 s (864 k-points) and 76 s (1,536 k-points) on 16 vCPUs (AMD EPYC)."]}}